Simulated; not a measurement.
{"formula": "NaPbNpBr6", "space_group": "P-31c", "property": "relaxed structure and formation energy", "method": {"name": "r²SCAN+rVV10", "program": "dft", "known_error": "On compounds of Pa to Cm in our tests, with or without rVV10, it missed over 50 measured formation enthalpies by 0.07 to 0.08 eV per atom and 147 volumes by 2.2% on average."}, "notes": ["A learned potential took the relaxation's first steps, and DFT finished it. No distortion of lower symmetry was looked for, except any that an order of spins or orbitals brings, so the crystal may be unstable against one.", "The values with spin–orbit coupling rest on a further run, with no atom moved and the spins started along c. All the others leave it out. With Pa to Cm we haven't tested the coupling's effect on the formation energy against measurement, and it can differ much between functionals and between programs.", "The hull is built from a list of measured and predicted phases of these elements, in the same method. Most of those were relaxed by a learned potential and then loosely by DFT, which in a few left the potential's cell as it was.", "In our tests the cohesive energies of Th to Cm missed by up to 1 eV per atom.", "Without spin–orbit coupling, which lowers free atoms of Tl, Pb, Bi and Po, the cohesive energy is too high.", "The formation energy is relative to bcc Na, fcc Pb, α-Np and solid Br₂.", "Our list of phases has no other structure of this formula, so none was compared.", "A partly filled 5f shell has several states in r²SCAN, and a calculation can end in one that is up to 0.1 eV per atom above the lowest, with another gap and another ranking of the magnetic orders.", "The moments on neptunium are the spins alone, without the orbital moment, which opposes the spin and is usually as large or larger. The real moments on neptunium, and their order, may be quite different, or they may vanish.", "Neptunium has no stable isotope, so this crystal is radioactive.", "With spin–orbit coupling a gap in r²SCAN+rVV10 is usually too narrow, so it needn't be nearer the real one than the gap without.", "r²SCAN+rVV10 can choose the wrong magnetic order, or give one to a crystal that really has none."], "caution": "Some of these results are doubtful; see the notes after them.", "values": {"formation_energy_eV_per_atom": -1.564, "energy_above_hull_meV_per_atom": 55, "cohesive_energy_eV_per_atom": 3.57, "band_gap_eV": 1.85, "gap_is_direct": true, "least_direct_gap_eV": 1.85, "density_g_per_cm3": 5.11, "volume_Å3_per_atom": 34.19, "magnetic_order": "ferromagnetic", "kind_of_order_is_decided_in_this_method": false, "net_moment_μB_per_formula_unit": 4.0, "formation_energy_with_spin_orbit_eV_per_atom": -1.506, "band_gap_with_spin_orbit_eV": 1.71, "dimensions_of_bonding": 3, "is_polar": false, "nearest_neighbours_Å": {"Np–Br": 2.89, "Na–Br": 2.98, "Pb–Br": 3.02}, "neighbours": {"Na": "6 Br at 2.98 Å [NaBr₆ octahedron, angles 85 to 95°]", "Pb": "6 Br at 3.02 Å [PbBr₆ octahedron, angles 85 to 93°]", "Np": "6 Br at 2.89 Å [NpBr₆ octahedron]", "Br": "1 Np at 2.89 Å, 1 Na at 2.98 Å and 1 Pb at 3.02 Å"}, "lowest_mixture_of_other_formulas": [{"formula": "NpBr3", "space_group": "P6_3/m", "share_of_atoms": 0.444, "formation_energy_eV_per_atom": -1.952, "structure_is_from": "the Materials Project"}, {"formula": "PbBr2", "space_group": "Pnma", "share_of_atoms": 0.333, "formation_energy_eV_per_atom": -1.055, "structure_is_from": "the Materials Project"}, {"formula": "NaBr", "space_group": "Fm-3m", "share_of_atoms": 0.222, "formation_energy_eV_per_atom": -1.8, "structure_is_from": "the Materials Project"}], "energy_above_that_mixture_meV_per_atom": 55}, "structure": {"cell": {"a": 7.425, "c": 12.89}, "sites": [["Na", "2b", 0, 0, 0], ["Pb", "2c", "1/3", "2/3", 0.25], ["Np", "2d", "2/3", "1/3", 0.25], ["Br", "12i", 0.0138, 0.3482, 0.6209]], "relaxed_in": "r²SCAN+rVV10", "before_relaxation": {"source": "a calculated one from the Alexandria database", "space_group": "P-31c", "cell": {"a": 7.584, "c": 13.196}, "sites": [["Na", "2b", 0, 0, 0], ["Pb", "2c", "1/3", "2/3", 0.25], ["Np", "2d", "2/3", "1/3", 0.25], ["Br", "12i", 0.0164, 0.3517, 0.6263]]}}, "notes_on_the_results": {"notes": ["Through its 6 Br, Na shares corners with 6 Pb and 6 Np. Through its 6 Br, Pb shares edges with 3 Np, and corners with 6 Na. Through its 6 Br, Np shares edges with 3 Pb, and corners with 6 Na.", "The magnetic order is undecided, since the lowest states are too close to rank with confidence.", "The band gap is direct, at Γ. Both edges of the gap belong to the majority spin. r²SCAN puts the filled 5f levels of neptunium too high and the empty ones too low, so the real gap may be much wider than r²SCAN's, as it was by 1.5 to 2 eV in our tests of three dioxides."]}, "run_times": {"relaxation_and_ground_state": ["The learned potential PET-OMat, first guess at the structure, which DFT may not use (18 atoms): 10 s on 4 vCPUs (Intel Xeon).", "r²SCAN+rVV10 single point, 4 runs (18 atoms, spin-polarised): from 68 s (12 k-points, light settings) to 2.4 min (18 k-points) on 4 vCPUs (Intel Xeon), summing to 6.8 min.", "r²SCAN+rVV10 single point, 9 runs (spin-polarised): from 33 s (18 atoms, 32 k-points, light settings) to 4.7 min (36 atoms, 16 k-points, light settings) on 16 vCPUs (Intel Xeon), summing to 16 min.", "r²SCAN+rVV10 single point (36 atoms, 48 k-points, spin-polarised): 19 min on 32 vCPUs (Intel Xeon).", "r²SCAN+rVV10 relaxation, 2 runs (spin-polarised): 2.4 min (18 atoms, 18 k-points, 9 steps) and 4.4 min (36 atoms, 9 k-points, 2 steps) on 16 vCPUs (Intel Xeon).", "r²SCAN+rVV10 single point with band energies, 3 runs (18 atoms, spin-polarised): from 43 s (12 k-points, bands at 11 k-points) to 1.7 min (96 k-points, bands at 25 k-points) on 16 vCPUs (Intel Xeon), summing to 3.9 min.", "r²SCAN+rVV10+SOC single point with band energies, 2 runs (18 atoms, 12 k-points): 3.5 min (bands at 11 k-points) and 6.5 min (with a search for the band edges over many further k-points) on 16 vCPUs (Intel Xeon).", "Together these used 21 vCPU-hours."]}}